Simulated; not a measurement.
{"material": "amorphous Ge₂₅Sb₁₆Se₅₉", "nominal_atomic_percent": {"Ge": 25.0, "Sb": 16.0, "Se": 59.0}, "how_its_cells_were_made": "A learned potential (a NEP) cooled 6 melts of about 100 atoms (starting temperature 1200 K) at 0.7 K/ps, under 0.3 GPa, and another, PET-MAD, annealed them. VASP, in r²SCAN+rVV10 without spin, then relaxed each glass's atoms and volume at 0 K. The melts were cooled under a load, which was chosen to bring six trial glasses near their measured densities. So fast a quench leaves more disorder than a real glass has, and the composition may really crystallise or unmix.", "cells": 6, "density": {"method": "The volume that VASP's r²SCAN+rVV10 gave after the learned potential's quench.", "known_error": "It was about 4% under the measured density in 32 chalcogenide glasses and films.", "g_per_cm3": 4.74}, "thermal_conductivity": {"method": "Calculated by the harmonic theory of Allen and Feldman, in r²SCAN+rVV10 without spin, by our plane-wave PAW DFT code. That relaxed each cell's atoms again at its volume, to 0.003 eV/Å, and found its force constants by perturbation theory, at 300 eV and Γ. They were interpolated to 4×4×4 wavevectors, with the long-ranged forces of the Born charges. Those forces are left out in cell 1, where the filled and empty levels at that k-point, which may be a defect's, lie within 0.5 eV, and the levels there are smeared by 0.05 eV. A mode's diffusivity sums its couplings to the others by the heat flux, and we gave that sum's delta function a Gaussian's standard deviation of 0.37 to 0.38 meV, which is four spacings of the lower half of the modes. The modes have Bose–Einstein statistics, and the structure is frozen at every temperature. Anharmonicity, the long free paths of sound waves, any electrons' heat and a film's interfaces are left out.", "known_error": "It usually reads low, and it failed its check on changes. For about 35 chalcogenide glasses and films at room temperature, it gave a median of about 0.75 of the measured value, and 0.6 to 1.15 for eight in ten. Most bulk selenides read about 0.7, as did Ge₂Sb₂Te₅, the best-measured film, while one laboratory's films and two Te-rich glasses mostly read high. It followed the changes among bulk Ge–Ga–Se glasses, but among like tellurides it did worse than assuming none. Other temperatures are unchecked, and many such glasses soften or crystallise below 600 K.", "numerical_tests": "In tests on about ten chalcogenide cells, another k-point moved the value at 300 K by up to 4%, and the recommended 500 eV by about 1% at most. Leaving out the Born charges' forces lowered it by 2 to 6%. VASP's force constants, with our own sum, gave 7% more in one cell. Twice the atoms moved GeSe₂'s by −1 ± 3%.", "at_300_k_w_per_m_k": 0.158, "its_standard_error_over_the_cells": 0.002, "by_cell_at_300_k_w_per_m_k": {"1": 0.163, "2": 0.162, "3": 0.148, "4": 0.162, "5": 0.158, "6": 0.155}, "thermal_diffusivity_at_300_k_mm2_per_s": 0.118, "by_temperature_w_per_m_k": {"100 K": 0.142, "150 K": 0.151, "200 K": 0.155, "250 K": 0.157, "300 K": 0.158, "400 K": 0.159, "500 K": 0.16, "600 K": 0.16}}, "minimum_thermal_conductivity": {"method": "Cahill and Pohl's formula, for comparison, with the speeds of sound from Voigt's averages of VASP's r²SCAN+rVV10 elastic constants. For those a learned potential proposed how the ions follow a strain.", "known_error": "It reads high. For about 35 chalcogenides, the value at 300 K was a median 1.3 times the measured one, and 1.1 to 2.1 for eight in ten. Such cells' Young's moduli average about 14% under the measured ones, so the speeds are probably a little low.", "longitudinal_and_transverse_speeds_km_per_s": [2.37, 1.31], "at_300_k_w_per_m_k": 0.29, "at_high_temperature_w_per_m_k": 0.29}, "thermodynamics": {"method": "Our harmonic sums over the same r²SCAN+rVV10 modes of our DFT code, at constant volume.", "known_error": "They weren't checked against measurements. They leave out anharmonicity, expansion, the glass transition and the configurational entropy.", "heat_capacity_j_per_g_k": {"100 K": 0.211, "150 K": 0.249, "200 K": 0.267, "250 K": 0.277, "300 K": 0.282, "400 K": 0.288, "500 K": 0.291, "600 K": 0.293}, "vibrational_entropy_at_300_k_j_per_k_and_mole_of_atoms": 41.8, "zero_point_energy_mev_per_atom": 25.5}, "vibrations": {"method": "Our sums over the same harmonic r²SCAN+rVV10 modes and Allen–Feldman diffusivities of our DFT code, with the cells pooled. A participation ratio is 1 where all atoms share a mode's energy equally.", "known_error": "They weren't checked against measurements. In four cells of various glasses, VASP's wavenumbers agreed within about 5 cm⁻¹ (root mean square). So small a cell describes the lowest band poorly, and overstates a localised mode's participation ratio.", "columns": ["per cent of the modes", "their mean diffusivity in mm²/s", "per cent of the conductivity at 300 K", "their mean participation ratio at Γ", "per cent of the infrared intensity at Γ, by the Born charges of cells 2, 3, 4, 5 and 6"], "by_wavenumber_per_cm": {"0 to 20": [2.2, 0.515, 10.0, 0.36, 0.2], "20 to 40": [8.2, 0.312, 22.7, 0.47, 2.0], "40 to 60": [10.7, 0.216, 20.5, 0.47, 2.8], "60 to 80": [11.4, 0.156, 15.6, 0.46, 4.2], "80 to 100": [11.1, 0.119, 11.6, 0.44, 6.2], "100 to 120": [8.4, 0.084, 6.1, 0.36, 6.9], "120 to 140": [5.0, 0.055, 2.4, 0.24, 5.4], "140 to 160": [3.7, 0.032, 1.0, 0.14, 7.4], "160 to 180": [5.7, 0.046, 2.2, 0.15, 12.6], "180 to 200": [7.4, 0.045, 2.7, 0.2, 11.0], "200 to 220": [7.7, 0.037, 2.3, 0.18, 8.2], "220 to 240": [3.3, 0.017, 0.5, 0.09, 4.8], "240 to 260": [4.0, 0.024, 0.7, 0.1, 9.5], "260 to 280": [4.5, 0.023, 0.8, 0.09, 8.1], "280 to 300": [4.4, 0.019, 0.6, 0.08, 6.6], "300 to 320": [2.3, 0.012, 0.2, 0.06, 4.2], "320 to 340": [0.1, 0.0, 0.0, 0.02, 0.0]}}, "dielectric_response": {"method": "Perturbation theory in r²SCAN+rVV10 by our DFT code, on one shifted k-point, with the ions' part from the harmonic modes at Γ. One soft mode can dominate that part in a cell, so these are medians over cells 2, 3, 4, 5 and 6.", "known_error": "These weren't checked against measurements, and defect levels in a quenched cell's gap can inflate them. In 99 chalcogenide cells the electronic constant was a median 6% above that of a method in VASP, and the static one 9%. In cells 2 and 6, the program warned that the k-points may be too few for this response.", "electronic_dielectric_constant": 9.03, "static_dielectric_constant": 18.3, "mean_born_charges_e": {"Ge": 2.37, "Sb": 2.53, "Se": -1.7}}, "run_times": ["r²SCAN+rVV10 relaxation, perturbation theory and Allen–Feldman sums in our DFT code (100 atoms): 936 s on 16 vCPUs (AMD EPYC).", "r²SCAN+rVV10 relaxation, perturbation theory with a field and Allen–Feldman sums in our DFT code, 5 runs (100 atoms): 911 to 1,211 s each on 16 vCPUs (AMD EPYC)."]}